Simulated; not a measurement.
{"material": "amorphous Hf₅₉Al₂₉Zr₁₂ oxide", "family": "optical oxide films and glasses", "design": {"base": "Hf", "second": "Al", "second_percent": 29, "third": "Zr", "third_percent": 12, "fourth": null, "fourth_percent": 0}, "nominal_atomic_percent": {"Al": 10.16, "Hf": 20.67, "O": 64.97, "Zr": 4.2}, "method": "The learned potential PET-MAD-S 1.6 cooled 6 melts of about 98 atoms (starting temperature 4100 to 4500 K) at 91 to 270 K/ps, with its pressure corrected to DFT's, to 45% of their starting temperature, and then to 300 K in a few ps. r²SCAN+rVV10 then relaxed each glass's atoms and volume at 0 K. Springs kept the hot anions from pairing. So fast a quench leaves more disorder than a real glass has, and the composition may really crystallise or unmix. VASP then calculated the cells in r²SCAN+rVV10 at one k-point, without spin. A learned potential proposes how the ions follow a strain or a field, and directions in which it slides are pinned. That can leave one cell's modulus a fifth too high. The moduli are Voigt's averages, an upper bound. Neighbours are counted within 1.32 times the cation's usual distance to its three nearest anions, and their means are over the cations. The mean bond length averages each kind of bond's median. The formation energy is from the elements' crystals and molecules, with no correction. The electrons' responses are plain r²SCAN's. The spectrum is of independent electrons on a finer mesh, with the empty bands raised by HSE06's shift. Tauc's line is fitted where α is 30,000 to 200,000 per cm, and no gap is given where it ends well below the cells' lowest transitions. The index is at 633 nm, from ε∞ in a finite field, with that spectrum's dispersion.", "check_against_measurements": {"summary": "Against measurements on dense films and bulk glasses of oxides and oxynitrides, this method's mean error, and its root-mean-square error in a change, were: density 1% low and 5% (45 cases); Young's modulus 18% low and 21% (29 cases); index 1% high and 3% (34 cases); dielectric constant κ 3% low and 37% (76 cases); Tauc gap 13% low and 23% (31 cases, and 1 with no value). Over amorphous materials of all sorts, they were 1% high and 2% for 50 bond lengths, and 1% high and 13% for 53 coordination numbers. No formation energy or thermal conductivity was compared.", "properties": {"density": {"bar": "met", "least_change_taken_as_resolved": "12%"}, "Young's modulus": {"bar": "missed, with an error in a change of 21% (23% among films), against a bar of 11% and 64% for predicting no change", "least_change_taken_as_resolved": "26%"}, "refractive index": {"bar": "missed, with an error in a change of 4.1% among films, against a bar of 3.5% and 19% for predicting no change", "least_change_taken_as_resolved": "7%"}, "dielectric constant κ": {"bar": "missed, with an error in a change of 37% (45% among films), against a bar of 15% and 90% for predicting no change", "least_change_taken_as_resolved": "57%"}, "Tauc gap": {"bar": "missed, with an error in a change of 23%, against a bar of 9% and 39% for predicting no change", "least_change_taken_as_resolved": "26%"}, "mean bond length": {"bar": "missed, with an error in a change of 2.7% among films, against a bar of 2% and 22% for predicting no change", "least_change_taken_as_resolved": "4%"}, "mean coordination number": {"bar": "missed, with an error in a change of 13% (15% among films), against a bar of 10% and 69% for predicting no change", "least_change_taken_as_resolved": "17%"}}}, "density_g_per_cm3": {"mean": 7.534, "standard_error": 0.093, "cells": 6}, "youngs_modulus_gpa": {"mean": 149.208, "standard_error": 4.586, "cells": 6}, "refractive_index": {"mean": 2.0, "standard_error": 0.012, "cells": 4}, "static_dielectric_constant": {"mean": 16.213, "standard_error": 0.345, "cells": 4}, "tauc_gap_ev": {"mean": 5.497, "standard_error": 0.078, "cells": 4}, "mean_coordination": {"mean": 5.947, "standard_error": 0.069, "cells": 6}, "mean_bond_length_angstrom": {"mean": 2.047, "standard_error": 0.002, "cells": 6}, "formation_energy_ev_per_atom": {"mean": -3.58, "standard_error": 0.009, "cells": 6}, "neighbours": {"Al": {"O": {"number": 4.683, "median_distance_angstrom": 1.813}}, "Hf": {"O": {"number": 6.451, "median_distance_angstrom": 2.115}}, "O": {"Al": {"number": 0.732, "median_distance_angstrom": 1.813}, "Hf": {"number": 2.049, "median_distance_angstrom": 2.115}, "Zr": {"number": 0.424, "median_distance_angstrom": 2.123}}, "Zr": {"O": {"number": 6.52, "median_distance_angstrom": 2.123}}}, "spectrum": {"note": "Near and below the gap it includes the defect states that so fast a quench leaves.", "photon_energy_ev": [4.5, 5.0, 5.5, 6.0, 6.5, 7.0, 7.5, 8.0, 8.5], "epsilon_2": [0.0, 0.001, 0.035, 0.3, 1.091, 2.263, 3.529, 4.323, 4.739]}, "notes_on_the_results": {"remarks": ["1 of the 6 melts showed Bragg peaks at first, and ended amorphous only when cooled again, faster.", "HSE06's highest filled and lowest empty levels at Γ, which may be a defect's, lie 5.37, 5.42, 5.08, 5.66 eV apart in the cells. It puts the six levels on each side of the gap 1.14 eV further apart, on average, than r²SCAN does.", "Tauc's line is fitted to the cells' mean r²SCAN spectrum of independent electrons, raised by that much, where α is 30,000 to 200,000 cm⁻¹. α first reaches 10,000 cm⁻¹ at 5.65 eV and 100,000 cm⁻¹ at 6.35 eV.", "The cells' own indices are 2.018, 2.014, 2.003, 1.966, and those cells' mean density is 7.442 g/cm³."]}, "run_times": ["melt and quench on the learned potential PET-MAD-S 1.6 (with VASP's single points, to correct its pressure), 6 runs (97 to 100 atoms): 6,528 to 9,343 s each on 4 vCPUs (AMD EPYC).", "r²SCAN+rVV10 relaxation in VASP, 6 runs (97 to 100 atoms): 247 to 728 s each on 16 vCPUs (AMD EPYC, Intel Xeon).", "r²SCAN response to a field in VASP, 4 runs (97 to 100 atoms): 731 to 1,712 s each on 16 vCPUs (AMD EPYC, Intel Xeon).", "r²SCAN+rVV10 force constants in VASP, 4 runs (97 to 100 atoms): 375 to 1,293 s each on 16 vCPUs (AMD EPYC, Intel Xeon).", "r²SCAN+rVV10 elastic constants in VASP, 6 runs (97 to 100 atoms): 806 to 2,188 s each on 16 vCPUs (AMD EPYC, Intel Xeon).", "HSE06 levels in VASP, 4 runs (97 to 100 atoms): 161 to 329 s each on 16 vCPUs (AMD EPYC).", "r²SCAN optical spectrum in VASP, 4 runs (97 to 100 atoms): 496 to 1,137 s each on 16 vCPUs (AMD EPYC)."]}